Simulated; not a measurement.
{"material": "amorphous Si₀.₉Be₀.₁O₁.₉ on Si", "family": "amorphous insulators on silicon, germanium and other cubic channels", "design": {"channel": "Si", "host": "Si", "guest": "Be", "share": 0.1, "nitrogen": 0}, "what": "band alignment of amorphous Si₀.₉Be₀.₁O₁.₉ and Si(001), as the mean of 10 stacks", "method": "A stack is periodic, with two abrupt interfaces on Si(001), and has no native oxide, interlayer, hydrogen or fixed charge. The insulator has just enough extra anions to take the electrons of the faces' cut bonds. The insulator was melted and quenched between the faces by the learned potential PET-MAD, with every mass set to 25 u, under restraints that keep the channel whole, its back bonds free of anions, the anions apart and the film unpolarised. Then r²SCAN relaxed it for up to about eight steps at one k-point, with the channel's inner planes held, and lined up the two sides by the potentials at their atoms. The insulator's edges are medians over 6 cells of the glass alone, which PET-MAD quenched and r²SCAN relaxed. They are from PBE0 with 1/ε∞ of exact exchange, in one snapshot of PET-MAD's zero-point and 300 K vibrations. The channel's edges are HSE06's at r²SCAN's lattice, with the valence edge raised as spin–orbit coupling raises r²SCAN's. The code is our DFT code, but for the channel's lattice and spin–orbit shift and the glass's ε∞, which are VASP's. The optical permittivity is from r²SCAN in VASP.", "check_against_measurements": {"summary": "This method failed its check, against internal photoemission from one group on 12 channels and photoemission from seven groups on silicon. Between channels, a change in the insulator's conduction edge over the channel's valence edge was 0.68 eV off (root mean square), where 0.5 was allowed and predicting no change gives 0.70. A change of insulator was 0.69 eV off for electrons, against 0.64, and 0.87 for holes, against 0.92. Without silica, both were about twice as far off as predicting no change. Against internal photoemission, the conduction edges of insulators other than silica lay 0.5 eV too low on silicon, on average, and 0.5 eV too high on germanium. Barriers for holes were 0.7 eV too high on average, and Al₂O₃'s and HfO₂'s on silicon 0.9 to 2.3 eV too high. Nine of the alloy channels weren't compared, SiGe among them. The channel's gap, which the barrier for electrons subtracts, is unchecked, as are the density, the permittivity and the bonds.", "properties": {}}, "caveats": ["The potential feels no long-range field, and it sets where the ions near the interface end up, and so the interface's dipole. Melting eight pairs again in r²SCAN moved their mean barriers by up to 0.7 eV, and the standard errors leave that out.", "A stack has a gap if r²SCAN gives it over 0.3 eV at its one k-point. The others are averaged in, and the mean is unsound if they are the majority.", "By our own rule, a cell is partly crystallised if its cations' strongest Bragg peak is over half a perfect crystal's. Glassy ones have 0.15 to 0.4 of it, and some lie between.", "The hybrid's gaps of these glasses can miss those of real films by about 2 eV either way. Silica's is 9.9 eV against a measured 8.9 (Afanas'ev and Stesmans, 2000)."], "against_photoemission": "This very pair wasn't compared. In the check's SiO₂ on Si, the insulator's conduction edge over the channel's valence edge is 0.11 eV below the median of 3 series of measurements (whose values span 0.2 eV), and the barrier for holes is 1.13 eV above the median of 5 series of measurements (whose values span 0.5 eV). This design may miss by another amount.", "percent_of_stacks_with_a_gap": 60.0, "channel_gap_ev": 1.117, "values": {"electron_barrier_ev": 3.124, "hole_barrier_ev": 5.275, "insulator_gap_ev": 9.516, "density_g_cm3": 2.239, "optical_permittivity": 2.16}, "standard_errors_of_sampling": {"electron_barrier_ev": 0.3, "hole_barrier_ev": 0.304, "insulator_gap_ev": 0.172, "density_g_cm3": 0.023, "optical_permittivity": 0.012}, "standard_deviation_between_stacks_ev": 0.896, "with_the_glass_edges_from": {"r2scan": {"electron_barrier_ev": 1.954, "hole_barrier_ev": 2.65}, "hse06": {"electron_barrier_ev": 2.197, "hole_barrier_ev": 3.519}, "dielectric_dependent_pbe0_at_rest": {"electron_barrier_ev": 3.263, "hole_barrier_ev": 5.403}}, "partly_crystallised_but_counted_with_the_rest": {"stacks": "0 of 10", "cells_of_the_glass": "0 of 6"}, "definitions": "The barrier for holes is the channel's valence edge less the insulator's, and that for electrons is the insulator's conduction edge less the channel's. By our own rule, the glass's valence edge passes over one filled level for every 20 anions, which in oxides usually puts it 0.2 to 0.7 eV under the highest, and with nitrogen can put it further. Its conduction edge passes over up to as many empty levels that are spread over fewer than ten atoms.", "run_times": ["r²SCAN and HSE06 on the channel's crystal in our DFT code (8 atoms): 26 s on 16 vCPUs (Intel Xeon).", "melt, quench and vibrations of the glass with PET-MAD, 6 runs (116 atoms): 2,391 to 2,605 s each on 4 vCPUs (AMD EPYC).", "r²SCAN relaxation of the glass in our DFT code, 6 runs (116 atoms): 122 to 390 s each on 16 vCPUs (AMD EPYC, Intel Xeon).", "levels of the glass in our DFT code, once with HSE06 and twice with dielectric-dependent PBE0, 6 runs (116 atoms): 245 to 318 s each on 16 vCPUs (AMD EPYC, Intel Xeon).", "melt and quench of the insulator on the channel with PET-MAD, 10 runs (232 atoms): 1,184 to 1,641 s each on 16 vCPUs (AMD EPYC).", "r²SCAN relaxation of the stack in our DFT code, 10 runs (232 atoms): 97 to 376 s each on 16 vCPUs (AMD EPYC, Intel Xeon)."]}